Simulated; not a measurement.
{"material": "amorphous Si₀.₇Ge₀.₃O₂ on 4H-SiC", "family": "amorphous insulators on GaN and silicon carbide", "design": {"channel": "4H-SiC", "host": "Si", "guest": "Ge", "share": 0.3, "nitrogen": 0}, "what": "one periodic stack of amorphous Si₀.₇Ge₀.₃O₂ and 4H-SiC(0001), with two interfaces", "formula": "C120Ge11H24O84Si145", "method": "Quenched from the melt with the learned potential PET-MAD, and partly relaxed in r²SCAN with the channel's inner planes held. The barriers use this stack's line-up, HSE06 edges for the channel, and dielectric-dependent PBE0 edges for the vibrating glass. The channel is two mirrored halves, whose backs are capped with hydrogen and face each other across a gap.", "check_against_measurements": {"summary": "Barriers for holes were compared with 18 photoemission values from three groups, mostly of simple oxides on GaN. A change of insulator within one group's values was 0.63 eV off, against 1.03 eV for predicting no change, but among the metal oxides alone it was hardly better than predicting no change. Barriers for electrons failed the same check (1.6 eV off, no better than no change), and oxynitrides, the interface's own dipole and the other properties are unchecked.", "properties": {"barrier for holes": {"bar": "missed, with an error in a change of 0.63 eV, where 0.5 was allowed and predicting no change gives 1.03", "least_change_taken_as_resolved": "0.65 eV"}}, "failed": {"barrier for electrons": "an error in a change of 1.63 eV, against a bar of 0.50 and 1.60 for predicting no change"}}, "known_limit": "Against 12 measured cases on GaN and SiC, ten of this method's conduction edges were within about 0.8 eV, as often high as low. MgO's was about 3 eV too low, and that of an oxide of Al and Ti 1.5 eV too high. So a change in the barrier for electrons between insulators was no better than predicting none.", "caveats": ["By our own rule, a cell is partly crystallised if its cations' strongest Bragg peak is over half a perfect crystal's. Glassy ones have 0.15 to 0.4 of it, and some lie between.", "The hybrid's gaps of these glasses can miss those of real films by about 2 eV either way. Silica's is 9.9 eV against a measured 8.9 (Afanas'ev and Stesmans, 2000), and MgO's barriers on GaN are 2.3 eV for holes and 0.1 for electrons, against a measured 1.2 and 2.8 (Supardan and colleagues, 2019)."], "against_photoemission": "This very pair wasn't compared. In the check's SiO₂ on 4H-SiC, the insulator's conduction edge over the channel's valence edge is 0.13 eV above one group's measured value, and the barrier for holes is 0.88 eV above one group's measured value. This design may miss by another amount.", "quench_ps": 13.8, "partly_crystallised": false, "strongest_bragg_peak_of_the_cations": 0.176, "barriers_ev": {"electrons": 1.626, "holes": 3.392}, "r2scan_gap_at_one_k_point_ev": 3.074, "largest_force_left_ev_angstrom": 0.112, "structure_from_learned_potential": {"lattice_angstrom": [[9.228, 5.328, 0.0], [-9.228, 5.328, 0.0], [0.0, 0.0, 47.806]], "sites_fractional": [["Si", 0.0156, 0.5118, 0.5756], ["Si", 0.1703, 0.8385, 0.5716], ["Si", 0.0014, 0.0029, 0.5725], ["Si", 0.1676, 0.3338, 0.5734], ["Si", 0.3433, 0.6703, 0.574], ["Si", 0.3365, 0.171, 0.5714], ["Si", 0.5046, 0.5053, 0.572], ["Si", 0.6711, 0.8384, 0.5707], ["Si", 0.4959, 0.0042, 0.5747], ["Si", 0.677, 0.3432, 0.5754], ["Si", 0.8368, 0.6698, 0.5737], ["Si", 0.8355, 0.17, 0.5728], ["C", 0.1766, 0.673, 0.5606], ["C", 0.3355, 0.0043, 0.5584], ["C", 0.1683, 0.1693, 0.5597], ["C", 0.3349, 0.5012, 0.56], ["C", 0.5028, 0.8396, 0.5606], ["C", 0.5072, 0.3386, 0.5608], ["C", 0.6713, 0.6704, 0.5593], ["C", 0.8373, 0.0054, 0.5586], ["C", 0.6668, 0.1707, 0.562], ["C", 0.8432, 0.5058, 0.5613], ["C", 0.0012, 0.8357, 0.5601], ["C", 0.0029, 0.3391, 0.5612], ["Si", 0.1683, 0.6673, 0.5208], ["Si", 0.3339, 0.0005, 0.5199], ["Si", 0.1666, 0.167, 0.5203], ["Si", 0.3332, 0.5001, 0.5206], ["Si", 0.4997, 0.8346, 0.5207], ["Si", 0.5018, 0.3342, 0.5208], ["Si", 0.6677, 0.6671, 0.5202], ["Si", 0.8341, 0.001, 0.5199], ["Si", 0.6661, 0.1673, 0.5214], ["Si", 0.8354, 0.5007, 0.5213], ["Si", 0.9997, 0.8335, 0.5205], ["Si", 0.0004, 0.3348, 0.5211], ["C", 0.1667, 0.5, 0.5075], ["C", 0.3333, 0.8333, 0.5075], ["C", 0.1667, 1.0, 0.5075], ["C", 0.3333, 0.3333, 0.5075], ["C", 0.5, 0.6667, 0.5075], ["C", 0.5, 0.1667, 0.5075], ["C", 0.6667, 0.5, 0.5075], ["C", 0.8333, 0.8333, 0.5075], ["C", 0.6667, 1.0, 0.5075], ["C", 0.8333, 0.3333, 0.5075], ["C", 0.0, 0.6667, 0.5075], ["C", 0.0, 0.1667, 0.5075], ["Si", 0.1667, 0.5, 0.4679], ["Si", 0.3333, 0.8333, 0.4679], ["Si", 0.1667, 1.0, 0.4679], ["Si", 0.3333, 0.3333, 0.4679], ["Si", 0.5, 0.6667, 0.4679], ["Si", 0.5, 0.1667, 0.4679], ["Si", 0.6667, 0.5, 0.4679], ["Si", 0.8333, 0.8333, 0.4679], ["Si", 0.6667, 1.0, 0.4679], ["Si", 0.8333, 0.3333, 0.4679], ["Si", 0.0, 0.6667, 0.4679], ["Si", 0.0, 0.1667, 0.4679], ["C", 0.1667, 0.6667, 0.4547], ["C", 0.3333, 0.0, 0.4547], ["C", 0.1667, 0.1667, 0.4547], ["C", 0.3333, 0.5, 0.4547], ["C", 0.5, 0.8333, 0.4547], ["C", 0.5, 0.3333, 0.4547], ["C", 0.6667, 0.6667, 0.4547], ["C", 0.8333, 0.0, 0.4547], ["C", 0.6667, 0.1667, 0.4547], ["C", 0.8333, 0.5, 0.4547], ["C", 0.0, 0.8333, 0.4547], ["C", 0.0, 0.3333, 0.4547], ["Si", 0.1667, 0.6667, 0.4152], ["Si", 0.3333, 0.0, 0.4152], ["Si", 0.1667, 0.1667, 0.4152], ["Si", 0.3333, 0.5, 0.4152], ["Si", 0.5, 0.8333, 0.4152], ["Si", 0.5, 0.3333, 0.4152], ["Si", 0.6667, 0.6667, 0.4152], ["Si", 0.8333, 0.0, 0.4152], ["Si", 0.6667, 0.1667, 0.4152], ["Si", 0.8333, 0.5, 0.4152], ["Si", 0.0, 0.8333, 0.4152], ["Si", 0.0, 0.3333, 0.4152], ["C", 1.0, 0.5, 0.4022], ["C", 0.1667, 0.8333, 0.4022], ["C", 0.0, 0.0, 0.4022], ["C", 0.1667, 0.3333, 0.4022], ["C", 0.3333, 0.6667, 0.4022], ["C", 0.3333, 0.1667, 0.4022], ["C", 0.5, 0.5, 0.4022], ["C", 0.6667, 0.8333, 0.4022], ["C", 0.5, 1.0, 0.4022], ["C", 0.6667, 0.3333, 0.4022], ["C", 0.8333, 0.6667, 0.4022], ["C", 0.8333, 0.1667, 0.4022], ["Si", 1.0, 0.5, 0.3626], ["Si", 0.1667, 0.8333, 0.3626], ["Si", 0.0, 0.0, 0.3626], ["Si", 0.1667, 0.3333, 0.3626], ["Si", 0.3333, 0.6667, 0.3626], ["Si", 0.3333, 0.1667, 0.3626], ["Si", 0.5, 0.5, 0.3626], ["Si", 0.6667, 0.8333, 0.3626], ["Si", 0.5, 1.0, 0.3626], ["Si", 0.6667, 0.3333, 0.3626], ["Si", 0.8333, 0.6667, 0.3626], ["Si", 0.8333, 0.1667, 0.3626], ["C", 0.1667, 0.6667, 0.3494], ["C", 0.3333, 0.0, 0.3494], ["C", 0.1667, 0.1667, 0.3494], ["C", 0.3333, 0.5, 0.3494], ["C", 0.5, 0.8333, 0.3494], ["C", 0.5, 0.3333, 0.3494], ["C", 0.6667, 0.6667, 0.3494], ["C", 0.8333, 0.0, 0.3494], ["C", 0.6667, 0.1667, 0.3494], ["C", 0.8333, 0.5, 0.3494], ["C", 0.0, 0.8333, 0.3494], ["C", 0.0, 0.3333, 0.3494], ["H", 0.1667, 0.6667, 0.327], ["H", 0.3333, 0.0, 0.327], ["H", 0.1667, 0.1667, 0.327], ["H", 0.3333, 0.5, 0.327], ["H", 0.5, 0.8333, 0.327], ["H", 0.5, 0.3333, 0.327], ["H", 0.6667, 0.6667, 0.327], ["H", 0.8333, 0.0, 0.327], ["H", 0.6667, 0.1667, 0.327], ["H", 0.8333, 0.5, 0.327], ["H", 0.0, 0.8333, 0.327], ["H", 0.0, 0.3333, 0.327], ["Si", 0.9883, 0.4942, 0.9981], ["Si", 0.1682, 0.8342, 0.9997], ["Si", 0.0019, 0.0055, 0.0023], ["Si", 0.1649, 0.3346, 0.0014], ["Si", 0.3311, 0.668, 0.001], ["Si", 0.3289, 0.1676, 0.0014], ["Si", 0.4948, 0.5014, 0.0009], ["Si", 0.6679, 0.8344, 0.9983], ["Si", 0.4986, 0.0018, 0.9998], ["Si", 0.6641, 0.3481, 0.9996], ["Si", 0.8373, 0.6787, 0.9993], ["Si", 0.8337, 0.1725, 0.9975], ["C", 0.16, 0.6632, 0.0124], ["C", 0.3329, 0.0018, 0.0133], ["C", 0.1663, 0.1703, 0.0155], ["C", 0.3306, 0.5024, 0.0136], ["C", 0.5021, 0.8359, 0.0129], ["C", 0.4957, 0.3351, 0.0136], ["C", 0.6659, 0.6686, 0.0126], ["C", 0.831, 0.0037, 0.0119], ["C", 0.6663, 0.1746, 0.0105], ["C", 0.8328, 0.5082, 0.0129], ["C", 0.0038, 0.8384, 0.0133], ["C", 0.9971, 0.3346, 0.0127], ["Si", 0.1646, 0.6654, 0.0522], ["Si", 0.3331, 0.0001, 0.0527], ["Si", 0.1667, 0.1672, 0.0538], ["Si", 0.3328, 0.5005, 0.053], ["Si", 0.501, 0.8339, 0.0524], ["Si", 0.4995, 0.3335, 0.053], ["Si", 0.6667, 0.6671, 0.0524], ["Si", 0.8323, 0.001, 0.0522], ["Si", 0.6668, 0.1683, 0.0517], ["Si", 0.8337, 0.5019, 0.0524], ["Si", 0.001, 0.8337, 0.0528], ["Si", 0.9992, 0.3334, 0.0524], ["C", 0.1667, 0.5, 0.0657], ["C", 0.3333, 0.8333, 0.0657], ["C", 0.1667, 1.0, 0.0657], ["C", 0.3333, 0.3333, 0.0657], ["C", 0.5, 0.6667, 0.0657], ["C", 0.5, 0.1667, 0.0657], ["C", 0.6667, 0.5, 0.0657], ["C", 0.8333, 0.8333, 0.0657], ["C", 0.6667, 1.0, 0.0657], ["C", 0.8333, 0.3333, 0.0657], ["C", 0.0, 0.6667, 0.0657], ["C", 0.0, 0.1667, 0.0657], ["Si", 0.1667, 0.5, 0.1053], ["Si", 0.3333, 0.8333, 0.1053], ["Si", 0.1667, 1.0, 0.1053], ["Si", 0.3333, 0.3333, 0.1053], ["Si", 0.5, 0.6667, 0.1053], ["Si", 0.5, 0.1667, 0.1053], ["Si", 0.6667, 0.5, 0.1053], ["Si", 0.8333, 0.8333, 0.1053], ["Si", 0.6667, 1.0, 0.1053], ["Si", 0.8333, 0.3333, 0.1053], ["Si", 0.0, 0.6667, 0.1053], ["Si", 0.0, 0.1667, 0.1053], ["C", 0.1667, 0.6667, 0.1185], ["C", 0.3333, 0.0, 0.1185], ["C", 0.1667, 0.1667, 0.1185], ["C", 0.3333, 0.5, 0.1185], ["C", 0.5, 0.8333, 0.1185], ["C", 0.5, 0.3333, 0.1185], ["C", 0.6667, 0.6667, 0.1185], ["C", 0.8333, 0.0, 0.1185], ["C", 0.6667, 0.1667, 0.1185], ["C", 0.8333, 0.5, 0.1185], ["C", 0.0, 0.8333, 0.1185], ["C", 0.0, 0.3333, 0.1185], ["Si", 0.1667, 0.6667, 0.158], ["Si", 0.3333, 0.0, 0.158], ["Si", 0.1667, 0.1667, 0.158], ["Si", 0.3333, 0.5, 0.158], ["Si", 0.5, 0.8333, 0.158], ["Si", 0.5, 0.3333, 0.158], ["Si", 0.6667, 0.6667, 0.158], ["Si", 0.8333, 0.0, 0.158], ["Si", 0.6667, 0.1667, 0.158], ["Si", 0.8333, 0.5, 0.158], ["Si", 0.0, 0.8333, 0.158], ["Si", 0.0, 0.3333, 0.158], ["C", 1.0, 0.5, 0.1711], ["C", 0.1667, 0.8333, 0.1711], ["C", 0.0, 0.0, 0.1711], ["C", 0.1667, 0.3333, 0.1711], ["C", 0.3333, 0.6667, 0.1711], ["C", 0.3333, 0.1667, 0.1711], ["C", 0.5, 0.5, 0.1711], ["C", 0.6667, 0.8333, 0.1711], ["C", 0.5, 1.0, 0.1711], ["C", 0.6667, 0.3333, 0.1711], ["C", 0.8333, 0.6667, 0.1711], ["C", 0.8333, 0.1667, 0.1711], ["Si", 1.0, 0.5, 0.2107], ["Si", 0.1667, 0.8333, 0.2107], ["Si", 0.0, 0.0, 0.2107], ["Si", 0.1667, 0.3333, 0.2107], ["Si", 0.3333, 0.6667, 0.2107], ["Si", 0.3333, 0.1667, 0.2107], ["Si", 0.5, 0.5, 0.2107], ["Si", 0.6667, 0.8333, 0.2107], ["Si", 0.5, 1.0, 0.2107], ["Si", 0.6667, 0.3333, 0.2107], ["Si", 0.8333, 0.6667, 0.2107], ["Si", 0.8333, 0.1667, 0.2107], ["C", 0.1667, 0.6667, 0.2239], ["C", 0.3333, 0.0, 0.2239], ["C", 0.1667, 0.1667, 0.2239], ["C", 0.3333, 0.5, 0.2239], ["C", 0.5, 0.8333, 0.2239], ["C", 0.5, 0.3333, 0.2239], ["C", 0.6667, 0.6667, 0.2239], ["C", 0.8333, 0.0, 0.2239], ["C", 0.6667, 0.1667, 0.2239], ["C", 0.8333, 0.5, 0.2239], ["C", 0.0, 0.8333, 0.2239], ["C", 0.0, 0.3333, 0.2239], ["H", 0.1667, 0.6667, 0.2462], ["H", 0.3333, 0.0, 0.2462], ["H", 0.1667, 0.1667, 0.2462], ["H", 0.3333, 0.5, 0.2462], ["H", 0.5, 0.8333, 0.2462], ["H", 0.5, 0.3333, 0.2462], ["H", 0.6667, 0.6667, 0.2462], ["H", 0.8333, 0.0, 0.2462], ["H", 0.6667, 0.1667, 0.2462], ["H", 0.8333, 0.5, 0.2462], ["H", 0.0, 0.8333, 0.2462], ["H", 0.0, 0.3333, 0.2462], ["O", 0.0739, 0.4058, 0.6524], ["O", 0.3363, 0.469, 0.647], ["O", 0.1334, 0.1554, 0.923], ["O", 0.1575, 0.2004, 0.6558], ["O", 0.7565, 0.9834, 0.7044], ["O", 0.3641, 0.8054, 0.8659], ["O", 0.0672, 0.6639, 0.7658], ["O", 0.8378, 0.1889, 0.9629], ["O", 0.8708, 0.9098, 0.9202], ["Si", 0.1612, 0.1684, 0.9556], ["Ge", 0.5829, 0.4602, 0.9435], ["O", 0.9848, 0.0008, 0.6069], ["O", 0.149, 0.7881, 0.886], ["O", 0.0948, 0.6388, 0.829], ["O", 0.4776, 0.9249, 0.6942], ["Ge", 0.1688, 0.3305, 0.8025], ["O", 0.3063, 0.1679, 0.9671], ["Si", 0.4689, 0.494, 0.7735], ["Si", 0.4499, 0.5965, 0.6271], ["O", 0.476, 0.9752, 0.9658], ["O", 0.1799, 0.8564, 0.6056], ["O", 0.3417, 0.2597, 0.8629], ["Ge", 0.5116, 0.2881, 0.8509], ["Si", 0.3919, 0.5262, 0.7162], ["Ge", 0.0921, 0.2527, 0.7362], ["O", 0.309, 0.1673, 0.7992], ["O", 0.6987, 0.3636, 0.6098], ["O", 0.4482, 0.5826, 0.748], ["O", 0.6221, 0.2952, 0.8784], ["Si", 0.3227, 0.7612, 0.6916], ["O", 0.9317, 0.4022, 0.9142], ["Ge", 0.8681, 0.3164, 0.8147], ["O", 0.2487, 0.89, 0.8], ["O", 0.8335, 0.1545, 0.607], ["Si", 0.6204, 0.6118, 0.6737], ["O", 0.7514, 0.3218, 0.7513], ["O", 0.1644, 0.3139, 0.9674], ["O", 0.9888, 0.9514, 0.6743], ["Si", 0.1594, 0.0605, 0.6684], ["O", 0.6087, 0.4607, 0.8355], ["O", 0.3523, 0.465, 0.7987], ["O", 0.0274, 0.8242, 0.728], ["Si", 0.3783, 0.1811, 0.7684], ["O", 0.3294, 0.1546, 0.6054], ["O", 0.348, 0.8109, 0.9214], ["Si", 0.1327, 0.9997, 0.726], ["O", 0.6254, 0.0382, 0.7436], ["O", 0.6353, 0.5785, 0.7846], ["O", 0.4781, 0.4943, 0.9669], ["Si", 0.1763, 0.1383, 0.8533], ["O", 0.7902, 0.9891, 0.6544], ["Ge", 0.7414, 0.5501, 0.809], ["O", 0.9066, 0.72, 0.8077], ["O", 0.3333, 0.6832, 0.967], ["Si", 0.8458, 0.3491, 0.7232], ["O", 0.1257, 0.2353, 0.7711], ["Si", 0.6405, 0.0389, 0.7094], ["O", 0.3695, 0.6649, 0.6082], ["Si", 0.0544, 0.686, 0.7321], ["O", 0.3715, 0.6463, 0.6999], ["O", 0.0555, 0.5414, 0.6093], ["O", 0.8072, 0.4327, 0.8036], ["O", 0.1258, 0.493, 0.8727], ["Si", 0.1752, 0.3426, 0.6409], ["O", 0.9446, 0.4589, 0.9646], ["Si", 0.309, 0.0384, 0.8179], ["O", 0.5056, 0.1455, 0.7745], ["O", 0.6767, 0.6279, 0.9259], ["O", 0.6857, 0.8306, 0.9638], ["O", 0.2536, 0.0076, 0.65], ["Si", 0.661, 0.1649, 0.7665], ["O", 0.6617, 0.5062, 0.6566], ["Si", 0.3105, 0.0055, 0.6191], ["O", 0.6786, 0.8456, 0.6048], ["O", 0.6772, 0.2243, 0.9282], ["O", 0.2325, 0.0702, 0.6984], ["O", 0.8526, 0.7177, 0.9656], ["O", 0.2443, 0.37, 0.7168], ["O", 0.9701, 0.3078, 0.7288], ["O", 0.5672, 0.691, 0.6507], ["Ge", 0.9584, 0.338, 0.8821], ["O", 0.4598, 0.0039, 0.609], ["Ge", 0.8274, 0.997, 0.62], ["O", 0.1926, 0.8314, 0.9655], ["Ge", 0.0756, 0.7297, 0.8], ["O", 0.5115, 0.5205, 0.6058], ["O", 0.8537, 0.2872, 0.8511], ["Si", 0.3264, 0.8795, 0.893], ["O", 0.9326, 0.555, 0.653], ["Si", 0.8426, 0.3191, 0.9427], ["O", 0.1834, 0.0018, 0.8403], ["O", 0.9311, 0.5276, 0.7184], ["Ge", 0.1739, 0.6708, 0.862], ["Si", 0.0825, 0.5594, 0.6443], ["O", 0.2071, 0.7467, 0.7152], ["O", 0.5104, 0.5108, 0.6977], ["Si", 0.985, 0.0643, 0.9047], ["Si", 0.5514, 0.2158, 0.9079], ["O", 0.0472, 0.3952, 0.8031], ["O", 0.727, 0.218, 0.7015], ["O", 0.029, 0.0723, 0.7271], ["O", 0.9192, 0.1686, 0.8969], ["O", 0.0206, 0.0239, 0.9684], ["O", 0.1596, 0.3228, 0.6072], ["O", 0.7517, 0.1623, 0.7941], ["O", 0.2243, 0.6956, 0.6612], ["O", 0.2547, 0.0557, 0.7499], ["O", 0.4683, 0.1237, 0.8331], ["O", 0.4178, 0.0538, 0.8991], ["Si", 0.3359, 0.8258, 0.954], ["Si", 0.7779, 0.7809, 0.9432], ["O", 0.4875, 0.3144, 0.9214], ["O", 0.6688, 0.3907, 0.9661], ["O", 0.8363, 0.666, 0.608], ["O", 0.7524, 0.7508, 0.688], ["Si", 0.8267, 0.922, 0.6818], ["Ge", 0.7843, 0.5203, 0.6316], ["O", 0.1211, 0.2225, 0.8325], ["O", 0.4397, 0.3445, 0.7582], ["O", 0.0505, 0.0481, 0.8757]]}, "structure_after_r2scan": {"lattice_angstrom": [[9.228, 5.328, 0.0], [-9.228, 5.328, 0.0], [0.0, 0.0, 47.806]], "sites_fractional": [["Si", 0.0133, 0.5073, 0.5755], ["Si", 0.1688, 0.8351, 0.5717], ["Si", 0.9998, 0.9993, 0.5726], ["Si", 0.166, 0.3296, 0.5735], ["Si", 0.3413, 0.6665, 0.5741], ["Si", 0.3348, 0.1676, 0.5715], ["Si", 0.5027, 0.5018, 0.572], ["Si", 0.6687, 0.8345, 0.571], ["Si", 0.4951, 0.0009, 0.5745], ["Si", 0.6749, 0.3389, 0.5748], ["Si", 0.8352, 0.666, 0.5737], ["Si", 0.8338, 0.1665, 0.5731], ["C", 0.1746, 0.6697, 0.5608], ["C", 0.3342, 0.0013, 0.5584], ["C", 0.167, 0.166, 0.5598], ["C", 0.333, 0.4977, 0.5601], ["C", 0.5011, 0.8362, 0.5606], ["C", 0.5052, 0.3354, 0.5608], ["C", 0.6697, 0.6673, 0.5594], ["C", 0.8355, 0.0019, 0.5588], ["C", 0.666, 0.1674, 0.5618], ["C", 0.8416, 0.5026, 0.5612], ["C", 0.9999, 0.8325, 0.5602], ["C", 0.0016, 0.3355, 0.5613], ["Si", 0.1683, 0.6668, 0.5209], ["Si", 0.3337, 0.0001, 0.5199], ["Si", 0.1663, 0.1664, 0.5204], ["Si", 0.3328, 0.4995, 0.5207], ["Si", 0.4994, 0.8341, 0.5208], ["Si", 0.5013, 0.3337, 0.5208], ["Si", 0.6676, 0.6667, 0.5203], ["Si", 0.8339, 0.0005, 0.52], ["Si", 0.6659, 0.1667, 0.5213], ["Si", 0.8353, 0.5003, 0.5212], ["Si", 0.9995, 0.833, 0.5206], ["Si", 0.0001, 0.3342, 0.5212], ["C", 0.1667, 0.5, 0.5075], ["C", 0.3333, 0.8333, 0.5075], ["C", 0.1667, 1.0, 0.5075], ["C", 0.3333, 0.3333, 0.5075], ["C", 0.5, 0.6667, 0.5075], ["C", 0.5, 0.1667, 0.5075], ["C", 0.6667, 0.5, 0.5075], ["C", 0.8333, 0.8333, 0.5075], ["C", 0.6667, 1.0, 0.5075], ["C", 0.8333, 0.3333, 0.5075], ["C", 0.0, 0.6667, 0.5075], ["C", 0.0, 0.1667, 0.5075], ["Si", 0.1667, 0.5, 0.4679], ["Si", 0.3333, 0.8333, 0.4679], ["Si", 0.1667, 1.0, 0.4679], ["Si", 0.3333, 0.3333, 0.4679], ["Si", 0.5, 0.6667, 0.4679], ["Si", 0.5, 0.1667, 0.4679], ["Si", 0.6667, 0.5, 0.4679], ["Si", 0.8333, 0.8333, 0.4679], ["Si", 0.6667, 1.0, 0.4679], ["Si", 0.8333, 0.3333, 0.4679], ["Si", 0.0, 0.6667, 0.4679], ["Si", 0.0, 0.1667, 0.4679], ["C", 0.1667, 0.6667, 0.4547], ["C", 0.3333, 0.0, 0.4547], ["C", 0.1667, 0.1667, 0.4547], ["C", 0.3333, 0.5, 0.4547], ["C", 0.5, 0.8333, 0.4547], ["C", 0.5, 0.3333, 0.4547], ["C", 0.6667, 0.6667, 0.4547], ["C", 0.8333, 0.0, 0.4547], ["C", 0.6667, 0.1667, 0.4547], ["C", 0.8333, 0.5, 0.4547], ["C", 0.0, 0.8333, 0.4547], ["C", 0.0, 0.3333, 0.4547], ["Si", 0.1667, 0.6667, 0.4152], ["Si", 0.3333, 0.0, 0.4152], ["Si", 0.1667, 0.1667, 0.4152], ["Si", 0.3333, 0.5, 0.4152], ["Si", 0.5, 0.8333, 0.4152], ["Si", 0.5, 0.3333, 0.4152], ["Si", 0.6667, 0.6667, 0.4152], ["Si", 0.8333, 0.0, 0.4152], ["Si", 0.6667, 0.1667, 0.4152], ["Si", 0.8333, 0.5, 0.4152], ["Si", 0.0, 0.8333, 0.4152], ["Si", 0.0, 0.3333, 0.4152], ["C", 1.0, 0.5, 0.4022], ["C", 0.1667, 0.8333, 0.4022], ["C", 0.0, 0.0, 0.4022], ["C", 0.1667, 0.3333, 0.4022], ["C", 0.3333, 0.6667, 0.4022], ["C", 0.3333, 0.1667, 0.4022], ["C", 0.5, 0.5, 0.4022], ["C", 0.6667, 0.8333, 0.4022], ["C", 0.5, 1.0, 0.4022], ["C", 0.6667, 0.3333, 0.4022], ["C", 0.8333, 0.6667, 0.4022], ["C", 0.8333, 0.1667, 0.4022], ["Si", 1.0, 0.5, 0.3626], ["Si", 0.1667, 0.8333, 0.3626], ["Si", 0.0, 0.0, 0.3626], ["Si", 0.1667, 0.3333, 0.3626], ["Si", 0.3333, 0.6667, 0.3626], ["Si", 0.3333, 0.1667, 0.3626], ["Si", 0.5, 0.5, 0.3626], ["Si", 0.6667, 0.8333, 0.3626], ["Si", 0.5, 1.0, 0.3626], ["Si", 0.6667, 0.3333, 0.3626], ["Si", 0.8333, 0.6667, 0.3626], ["Si", 0.8333, 0.1667, 0.3626], ["C", 0.1667, 0.6667, 0.3494], ["C", 0.3333, 0.0, 0.3494], ["C", 0.1667, 0.1667, 0.3494], ["C", 0.3333, 0.5, 0.3494], ["C", 0.5, 0.8333, 0.3494], ["C", 0.5, 0.3333, 0.3494], ["C", 0.6667, 0.6667, 0.3494], ["C", 0.8333, 0.0, 0.3494], ["C", 0.6667, 0.1667, 0.3494], ["C", 0.8333, 0.5, 0.3494], ["C", 0.0, 0.8333, 0.3494], ["C", 0.0, 0.3333, 0.3494], ["H", 0.1667, 0.6667, 0.327], ["H", 0.3333, 0.0, 0.327], ["H", 0.1667, 0.1667, 0.327], ["H", 0.3333, 0.5, 0.327], ["H", 0.5, 0.8333, 0.327], ["H", 0.5, 0.3333, 0.327], ["H", 0.6667, 0.6667, 0.327], ["H", 0.8333, 0.0, 0.327], ["H", 0.6667, 0.1667, 0.327], ["H", 0.8333, 0.5, 0.327], ["H", 0.0, 0.8333, 0.327], ["H", 0.0, 0.3333, 0.327], ["Si", 0.9869, 0.4904, 0.9981], ["Si", 0.1667, 0.8309, 0.9998], ["Si", 0.0007, 0.0019, 0.0023], ["Si", 0.1637, 0.3309, 0.0011], ["Si", 0.3299, 0.6644, 0.0013], ["Si", 0.3282, 0.1645, 0.0014], ["Si", 0.494, 0.4977, 0.0009], ["Si", 0.6665, 0.8303, 0.9985], ["Si", 0.4969, 0.9977, 0.9998], ["Si", 0.663, 0.3432, 0.9998], ["Si", 0.8355, 0.6743, 0.9998], ["Si", 0.8321, 0.1682, 0.9978], ["C", 0.1587, 0.66, 0.0125], ["C", 0.332, 0.9991, 0.0133], ["C", 0.1653, 0.1672, 0.0154], ["C", 0.3296, 0.4989, 0.0134], ["C", 0.5013, 0.8328, 0.0129], ["C", 0.495, 0.3319, 0.0137], ["C", 0.6644, 0.6651, 0.0129], ["C", 0.83, 0.0002, 0.012], ["C", 0.6647, 0.1704, 0.0106], ["C", 0.8317, 0.5047, 0.0129], ["C", 0.0025, 0.8351, 0.0134], ["C", 0.9967, 0.3314, 0.0126], ["Si", 0.1641, 0.6646, 0.0522], ["Si", 0.3329, 0.9998, 0.0527], ["Si", 0.1666, 0.1669, 0.0537], ["Si", 0.3325, 0.4998, 0.0529], ["Si", 0.501, 0.8333, 0.0524], ["Si", 0.4993, 0.3329, 0.0529], ["Si", 0.6663, 0.6664, 0.0524], ["Si", 0.8322, 0.0004, 0.0522], ["Si", 0.6663, 0.1675, 0.0517], ["Si", 0.8335, 0.5015, 0.0524], ["Si", 0.001, 0.8333, 0.0528], ["Si", 0.9993, 0.3331, 0.0523], ["C", 0.1667, 0.5, 0.0657], ["C", 0.3333, 0.8333, 0.0657], ["C", 0.1667, 1.0, 0.0657], ["C", 0.3333, 0.3333, 0.0657], ["C", 0.5, 0.6667, 0.0657], ["C", 0.5, 0.1667, 0.0657], ["C", 0.6667, 0.5, 0.0657], ["C", 0.8333, 0.8333, 0.0657], ["C", 0.6667, 1.0, 0.0657], ["C", 0.8333, 0.3333, 0.0657], ["C", 0.0, 0.6667, 0.0657], ["C", 0.0, 0.1667, 0.0657], ["Si", 0.1667, 0.5, 0.1053], ["Si", 0.3333, 0.8333, 0.1053], ["Si", 0.1667, 1.0, 0.1053], ["Si", 0.3333, 0.3333, 0.1053], ["Si", 0.5, 0.6667, 0.1053], ["Si", 0.5, 0.1667, 0.1053], ["Si", 0.6667, 0.5, 0.1053], ["Si", 0.8333, 0.8333, 0.1053], ["Si", 0.6667, 1.0, 0.1053], ["Si", 0.8333, 0.3333, 0.1053], ["Si", 0.0, 0.6667, 0.1053], ["Si", 0.0, 0.1667, 0.1053], ["C", 0.1667, 0.6667, 0.1185], ["C", 0.3333, 0.0, 0.1185], ["C", 0.1667, 0.1667, 0.1185], ["C", 0.3333, 0.5, 0.1185], ["C", 0.5, 0.8333, 0.1185], ["C", 0.5, 0.3333, 0.1185], ["C", 0.6667, 0.6667, 0.1185], ["C", 0.8333, 0.0, 0.1185], ["C", 0.6667, 0.1667, 0.1185], ["C", 0.8333, 0.5, 0.1185], ["C", 0.0, 0.8333, 0.1185], ["C", 0.0, 0.3333, 0.1185], ["Si", 0.1667, 0.6667, 0.158], ["Si", 0.3333, 0.0, 0.158], ["Si", 0.1667, 0.1667, 0.158], ["Si", 0.3333, 0.5, 0.158], ["Si", 0.5, 0.8333, 0.158], ["Si", 0.5, 0.3333, 0.158], ["Si", 0.6667, 0.6667, 0.158], ["Si", 0.8333, 0.0, 0.158], ["Si", 0.6667, 0.1667, 0.158], ["Si", 0.8333, 0.5, 0.158], ["Si", 0.0, 0.8333, 0.158], ["Si", 0.0, 0.3333, 0.158], ["C", 1.0, 0.5, 0.1711], ["C", 0.1667, 0.8333, 0.1711], ["C", 0.0, 0.0, 0.1711], ["C", 0.1667, 0.3333, 0.1711], ["C", 0.3333, 0.6667, 0.1711], ["C", 0.3333, 0.1667, 0.1711], ["C", 0.5, 0.5, 0.1711], ["C", 0.6667, 0.8333, 0.1711], ["C", 0.5, 1.0, 0.1711], ["C", 0.6667, 0.3333, 0.1711], ["C", 0.8333, 0.6667, 0.1711], ["C", 0.8333, 0.1667, 0.1711], ["Si", 1.0, 0.5, 0.2107], ["Si", 0.1667, 0.8333, 0.2107], ["Si", 0.0, 0.0, 0.2107], ["Si", 0.1667, 0.3333, 0.2107], ["Si", 0.3333, 0.6667, 0.2107], ["Si", 0.3333, 0.1667, 0.2107], ["Si", 0.5, 0.5, 0.2107], ["Si", 0.6667, 0.8333, 0.2107], ["Si", 0.5, 1.0, 0.2107], ["Si", 0.6667, 0.3333, 0.2107], ["Si", 0.8333, 0.6667, 0.2107], ["Si", 0.8333, 0.1667, 0.2107], ["C", 0.1667, 0.6667, 0.2239], ["C", 0.3333, 0.0, 0.2239], ["C", 0.1667, 0.1667, 0.2239], ["C", 0.3333, 0.5, 0.2239], ["C", 0.5, 0.8333, 0.2239], ["C", 0.5, 0.3333, 0.2239], ["C", 0.6667, 0.6667, 0.2239], ["C", 0.8333, 0.0, 0.2239], ["C", 0.6667, 0.1667, 0.2239], ["C", 0.8333, 0.5, 0.2239], ["C", 0.0, 0.8333, 0.2239], ["C", 0.0, 0.3333, 0.2239], ["H", 0.1667, 0.6667, 0.2462], ["H", 0.3333, 0.0, 0.2462], ["H", 0.1667, 0.1667, 0.2462], ["H", 0.3333, 0.5, 0.2462], ["H", 0.5, 0.8333, 0.2462], ["H", 0.5, 0.3333, 0.2462], ["H", 0.6667, 0.6667, 0.2462], ["H", 0.8333, 0.0, 0.2462], ["H", 0.6667, 0.1667, 0.2462], ["H", 0.8333, 0.5, 0.2462], ["H", 0.0, 0.8333, 0.2462], ["H", 0.0, 0.3333, 0.2462], ["O", 0.0651, 0.3889, 0.6523], ["O", 0.3298, 0.4588, 0.647], ["O", 0.133, 0.144, 0.9228], ["O", 0.1544, 0.1888, 0.6566], ["O", 0.7483, 0.9574, 0.7045], ["O", 0.3566, 0.7892, 0.8663], ["O", 0.0538, 0.6351, 0.7662], ["O", 0.8341, 0.1809, 0.9632], ["O", 0.8678, 0.8979, 0.9208], ["Si", 0.1607, 0.1626, 0.9555], ["Ge", 0.5795, 0.4497, 0.9436], ["O", 0.9811, 0.9941, 0.6071], ["O", 0.1415, 0.7708, 0.8865], ["O", 0.0841, 0.6126, 0.8301], ["O", 0.4673, 0.8965, 0.6955], ["Ge", 0.1594, 0.3013, 0.8022], ["O", 0.3057, 0.1632, 0.9671], ["Si", 0.4593, 0.4613, 0.773], ["Si", 0.444, 0.5876, 0.6272], ["O", 0.473, 0.9685, 0.9659], ["O", 0.1793, 0.853, 0.6057], ["O", 0.3319, 0.2334, 0.8623], ["Ge", 0.5014, 0.2604, 0.8507], ["Si", 0.3829, 0.4981, 0.716], ["Ge", 0.0835, 0.2234, 0.7359], ["O", 0.2973, 0.1344, 0.7987], ["O", 0.6959, 0.355, 0.6092], ["O", 0.4386, 0.5513, 0.7478], ["O", 0.6147, 0.2734, 0.8781], ["Si", 0.3121, 0.7342, 0.6924], ["O", 0.9238, 0.3875, 0.9142], ["Ge", 0.8608, 0.2887, 0.8153], ["O", 0.238, 0.8589, 0.8007], ["O", 0.8302, 0.1484, 0.6073], ["Si", 0.6133, 0.5944, 0.6731], ["O", 0.7463, 0.2907, 0.7523], ["O", 0.1626, 0.3077, 0.9671], ["O", 0.9848, 0.9345, 0.6736], ["Si", 0.1558, 0.0467, 0.6684], ["O", 0.5976, 0.4319, 0.835], ["O", 0.3434, 0.4328, 0.7983], ["O", 0.0164, 0.7944, 0.7276], ["Si", 0.3686, 0.1478, 0.7682], ["O", 0.3276, 0.1496, 0.6055], ["O", 0.3431, 0.8, 0.9217], ["Si", 0.1223, 0.9697, 0.7258], ["O", 0.6189, 0.0074, 0.7445], ["O", 0.6261, 0.5447, 0.7838], ["O", 0.4769, 0.4867, 0.9669], ["Si", 0.1663, 0.1114, 0.8532], ["O", 0.7884, 0.9775, 0.6546], ["Ge", 0.731, 0.5199, 0.8089], ["O", 0.895, 0.6901, 0.8082], ["O", 0.3307, 0.6775, 0.9673], ["Si", 0.8362, 0.319, 0.7236], ["O", 0.1128, 0.2056, 0.7709], ["Si", 0.6309, 0.0099, 0.7102], ["O", 0.3665, 0.6591, 0.6084], ["Si", 0.0424, 0.6562, 0.7324], ["O", 0.3579, 0.6169, 0.7004], ["O", 0.0528, 0.5326, 0.6094], ["O", 0.7995, 0.4042, 0.8043], ["O", 0.1215, 0.4761, 0.8738], ["Si", 0.1702, 0.3295, 0.6409], ["O", 0.94, 0.4509, 0.9647], ["Si", 0.2979, 0.0082, 0.8181], ["O", 0.4969, 0.1142, 0.7748], ["O", 0.6744, 0.6175, 0.9261], ["O", 0.6824, 0.822, 0.964], ["O", 0.2558, 0.0013, 0.6501], ["Si", 0.6533, 0.1338, 0.7674], ["O", 0.6533, 0.4903, 0.6555], ["Si", 0.3112, 0.0013, 0.6189], ["O", 0.675, 0.841, 0.6051], ["O", 0.6709, 0.2122, 0.9286], ["O", 0.2232, 0.0471, 0.6986], ["O", 0.8496, 0.71, 0.966], ["O", 0.2374, 0.3399, 0.7167], ["O", 0.9631, 0.2799, 0.728], ["O", 0.5601, 0.6784, 0.6513], ["Ge", 0.9534, 0.3213, 0.8828], ["O", 0.4599, 0.9999, 0.6088], ["Ge", 0.8244, 0.9912, 0.6199], ["O", 0.1903, 0.8259, 0.9656], ["Ge", 0.064, 0.7002, 0.8006], ["O", 0.5074, 0.514, 0.6059], ["O", 0.849, 0.2642, 0.8518], ["Si", 0.3192, 0.865, 0.8931], ["O", 0.9251, 0.5401, 0.6528], ["Si", 0.8367, 0.3096, 0.9432], ["O", 0.1725, 0.9736, 0.8405], ["O", 0.9197, 0.4975, 0.719], ["Ge", 0.1672, 0.6524, 0.8628], ["Si", 0.0743, 0.5432, 0.6443], ["O", 0.1966, 0.7166, 0.7162], ["O", 0.5048, 0.4903, 0.6972], ["Si", 0.9828, 0.0499, 0.9052], ["Si", 0.5447, 0.2014, 0.9081], ["O", 0.0398, 0.3686, 0.8034], ["O", 0.7146, 0.1884, 0.7025], ["O", 0.0185, 0.0418, 0.7275], ["O", 0.9179, 0.1547, 0.8976], ["O", 0.0205, 0.0192, 0.9685], ["O", 0.1566, 0.3124, 0.6073], ["O", 0.7427, 0.1325, 0.7953], ["O", 0.2158, 0.676, 0.6619], ["O", 0.2448, 0.0223, 0.7496], ["O", 0.4572, 0.0947, 0.8333], ["O", 0.4087, 0.0396, 0.8994], ["Si", 0.3329, 0.8193, 0.9542], ["Si", 0.7731, 0.7698, 0.9436], ["O", 0.485, 0.3052, 0.9209], ["O", 0.6662, 0.3811, 0.966], ["O", 0.8341, 0.6592, 0.6082], ["O", 0.7491, 0.7314, 0.6872], ["Si", 0.8216, 0.9028, 0.6812], ["Ge", 0.7801, 0.5103, 0.6309], ["O", 0.1099, 0.1922, 0.8319], ["O", 0.4287, 0.3109, 0.7578], ["O", 0.0432, 0.0267, 0.8762]]}, "definitions": "The barrier for holes is the channel's valence edge less the insulator's, and that for electrons is the insulator's conduction edge less the channel's. By our own rule, the glass's valence edge passes over one filled level for every 20 anions, which in oxides usually puts it 0.2 to 0.7 eV under the highest, and with nitrogen can put it further. Its conduction edge passes over up to as many empty levels that are spread over fewer than ten atoms.", "run_times": ["r²SCAN and HSE06 on the channel's crystal (8 atoms): 8 s on 16 vCPUs (Intel Xeon).", "melt, quench and vibrations of the glass with PET-MAD, 6 runs (120 atoms): 1,180 to 2,224 s each on 4 vCPUs (AMD EPYC, Intel Xeon).", "r²SCAN relaxation of the glass in the DFT code, 6 runs (120 atoms): 95 to 246 s each on 16 vCPUs (AMD EPYC, Intel Xeon).", "levels of the glass in the DFT code, once with HSE06 and twice with dielectric-dependent PBE0, 6 runs (120 atoms): 286 to 622 s each on 16 vCPUs (AMD EPYC).", "melt and quench of the insulator on the channel with PET-MAD, 10 runs (288 atoms): 823 to 2,573 s each on 16 vCPUs (AMD EPYC, Intel Xeon).", "r²SCAN relaxation of the stack in the DFT code, 10 runs (384 atoms): 162 to 491 s each on 16 vCPUs (AMD EPYC, Intel Xeon)."]}